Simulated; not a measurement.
{"formula": "LaAgNb2O7", "space_group": "I-4m2", "property": "elastic stiffness", "method": {"name": "r²SCAN, from the stresses under strains of about 1% with the atoms relaxed, at 0 K", "program": "dft", "known_error": "In our tests of r²SCAN on semiconductors and insulators without moments, the bulk modulus was typically 6% from the measured one (167 crystals), and the shear modulus 4%, mostly too high (57)."}, "notes": ["The constants are the independent ones, in Voigt's notation, with x along a and y in the plane of a and b.", "The first three moduli are a polycrystal's, as Hill's means of Reuss's and Voigt's bounds, and they give the sound speeds and the Debye temperature. The hydrostatic bulk modulus is a single crystal's, in the limit of zero pressure. The minimum conductivity is Cahill's estimate of what vibrations alone would carry in the same solid fully disordered, at high temperature, and isn't the crystal's.", "An elastically stable crystal can still have unstable vibrations.", "The remaining notes are on the crystal's structure and ground state.", "r²SCAN puts Cu's and Ag's filled d levels too high, so such a compound's gap is typically 0.8 to 1.5 eV too narrow, and can close."], "caution": "Some of these results are doubtful; see the notes after them.", "structure": {"cell": {"a": 3.888, "c": 21.438}, "sites": [["Ag", "2a", 0, 0, 0], ["La", "2c", 0, 0.5, 0.25], ["Nb", "4f", 0, 0.5, 0.6441], ["O", "2d", 0, 0.5, 0.75], ["O", "4e", 0, 0, 0.1633], ["O", "4e", 0, 0, 0.3354], ["O", "4f", 0, 0.5, 0.5609]], "relaxed_in": "r²SCAN", "starting_structure": "a calculated one from the Materials Project"}, "values": {"bulk_modulus_GPa": 109, "shear_modulus_GPa": 30.4, "young_modulus_GPa": 83.4, "poisson_ratio": 0.37, "elastically_stable": true, "elastic_constants_GPa": {"C11": 270, "C12": 34.5, "C13": 77.1, "C33": 119, "C44": 6.8, "C66": 61.4}, "density_g_per_cm3": 5.58, "hydrostatic_bulk_modulus_GPa": 104, "bulk_modulus_bounds_GPa": [104, 115], "shear_modulus_bounds_GPa": [14.4, 46.3], "universal_anisotropy_index": 11, "bulk_over_shear_modulus": 3.6, "young_moduli_along_x_y_z_GPa": [218, 218, 79.4], "linear_compressibilities_along_x_y_z_per_TPa": [1.71, 1.71, 6.21], "longitudinal_sound_speed_km_per_s": 5.18, "transverse_sound_speed_km_per_s": 2.33, "mean_sound_speed_km_per_s": 2.63, "debye_temperature_K": 319, "minimum_lattice_thermal_conductivity_W_per_m_K": 0.91}, "ground_state": {"method": "r²SCAN", "program": "dft", "energy_above_hull_meV_per_atom": 54, "magnetic_order": "none"}, "notes_on_the_results": {"notes": ["The crystal is so anisotropic that its polycrystal's shear modulus, and what follows from that, is only a rough guide."]}, "run_times": {"this_property": ["r²SCAN relaxation in a fixed cell for the elastic constants, 2 runs (11 atoms, 128 k-points, 6 steps): 13 to 19 s each on 16 vCPUs (AMD EPYC).", "r²SCAN relaxation in a fixed cell for the elastic constants, 3 runs (11 atoms, 128 k-points): from 10 s (1 step) to 42 s (6 steps) on 4 vCPUs (AMD EPYC), summing to 93 s.", "Together these used 15 vCPU-minutes."]}}